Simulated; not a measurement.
{"formula": "RhPSe", "space_group": "Pca2_1", "property": "band gap", "method": {"name": "HSE06, without phonons or spin–orbit coupling, but for the values that name the coupling", "program": "dft", "known_error": "In our tests on 13 compounds of Ru, Rh or Os without moments, to which it gave under 2.3 eV, HSE06's gap was always wider than the measured one, by 0.35 eV on average."}, "notes": ["HSE06's band edges were sought on its k-mesh, at points where the ground state's bands lie at or near their edges, and where its own levels pointed to a narrower gap. So a place that symmetry doesn't fix is usually taken from those bands, and is only rough.", "Coordinates of k are in the reciprocal axes of the conventional cell."], "structure": {"cell": {"a": 5.82, "b": 5.879, "c": 5.797}, "sites": [["Rh", "4a", 0.0156, 0.2307, 0], ["P", "4a", 0.1143, 0.1262, 0.3794], ["Se", "4a", 0.1136, 0.6414, 0.1061]], "relaxed_in": "r²SCAN", "starting_structure": "a calculated one from the Open Quantum Materials Database"}, "values": {"band_gap_eV": 1.72, "gap_type": "indirect", "valence_top_at": "near k = (0.4, 0.4, 0)", "conduction_bottom_at": "near k = (0.4, 0.5, 0.4)", "least_direct_gap_eV": 2.2, "least_direct_gap_at": "near k = (0.41, 0.37, 0.08)", "band_gap_with_spin_orbit_eV": 1.68}, "ground_state": {"method": "r²SCAN", "program": "dft", "energy_above_hull_meV_per_atom": 0, "band_gap_eV": 1.25, "magnetic_order": "none"}, "notes_on_the_results": {"notes": ["The gap with spin–orbit coupling is HSE06's, less the 0.04 eV that the coupling takes from the gap in r²SCAN on this structure."]}, "run_times": {"this_property": ["HSE06 single point with band energies (12 atoms, 5×5×5 k-mesh, bands at 10 k-points): 48 s on 16 vCPUs (AMD EPYC).", "r²SCAN+SOC single point with band energies (12 atoms, 54 k-points, with a search for the band edges over many further k-points): 42 s on 16 vCPUs (AMD EPYC).", "Together these used 24 vCPU-minutes.", "Of these, the runs added for a study of the band edges with spin–orbit coupling (methods run: r²SCAN+SOC) used 11 vCPU-minutes.", "A calculation may also rest on runs that weren't added for it."]}}